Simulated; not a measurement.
{"formula": "Sc2Ni6C", "space_group": "P4/mmm", "property": "relaxed structure and formation energy", "method": {"name": "r²SCAN", "program": "dft", "known_error": "On alloys and other crystals with few anions or none in our tests, it missed measured formation enthalpies by 0.05 eV per atom and volumes by 1.5% on average. Its competing phases and elements may have used any of our builds. Put on one zero, their energies agreed within 0.13 meV per atom in nine of ten, but about one magnetic run in fifty ended in another state."}, "notes": ["A learned potential took the relaxation's first steps, and DFT finished it. No distortion of lower symmetry was looked for, except any that an order of spins or orbitals brings, so the crystal may be unstable against one.", "The hull is built from a list of measured and predicted phases of these elements, in the same method. Most of those were relaxed by a learned potential and then loosely by DFT, which in a few left the potential's cell as it was.", "In our tests the cohesive energies of 22 transition metals missed by 0.4 eV per atom on average, and a compound carries its elements' errors in proportion.", "The states at the Fermi level are averaged over about 0.1 eV.", "A label such as Ni1 counts that element's sites, in the structure's order.", "The formation energy is relative to hcp Sc (ferromagnetic in r²SCAN, unlike the real metal; the moments lower that metal by about 40 meV per Sc atom), ferromagnetic fcc Ni and graphite."], "caution": "Some of these results are doubtful; see the notes after them.", "values": {"formation_energy_eV_per_atom": -0.324, "energy_above_hull_meV_per_atom": 36, "cohesive_energy_eV_per_atom": 5.17, "band_gap_eV": 0.0, "states_at_fermi_level_per_eV_per_atom": 0.64, "unenhanced_sommerfeld_coefficient_mJ_per_K2_per_mol_of_atoms": 1.5, "density_g_per_cm3": 7.12, "volume_Å3_per_atom": 11.77, "magnetic_order": "none", "dimensions_of_bonding": 3, "is_polar": false, "nearest_neighbours_Å": {"Ni–C": 1.89, "Sc–Ni": 2.58}, "neighbours": {"Sc": "12 Ni (4 at 2.58, 4 at 2.69 and 4 at 2.70 Å) [cuboctahedron]", "Ni1": "4 Sc at 2.58 Å and 8 Ni (4 at 2.58 and 4 at 2.70 Å) [cuboctahedron]", "Ni2": "2 C at 1.91 Å (180° apart), 8 Ni (4 at 2.69 and 4 at 2.70 Å) and 4 Sc at 2.69 Å", "Ni3": "1 C at 1.89 Å, 8 Ni (4 at 2.58 and 4 at 2.69 Å) and 4 Sc at 2.70 Å", "C": "6 Ni (2 at 1.89 and 4 at 1.91 Å) [CNi₆ octahedron]"}, "shortest_distances_of_other_pairs_Å": {"Sc–Sc": 3.47}, "lowest_mixture_of_other_formulas": [{"formula": "ScNi3", "space_group": "R-3m", "share_of_atoms": 0.489, "formation_energy_eV_per_atom": -0.401, "structure_is_by_analogy": true}, {"formula": "Sc4Ni13C4", "space_group": "Cmmm", "share_of_atoms": 0.467, "formation_energy_eV_per_atom": -0.314, "structure_is_by_analogy": true}, {"formula": "ScNiC2", "space_group": "Amm2", "share_of_atoms": 0.044, "formation_energy_eV_per_atom": -0.39, "structure_is_by_analogy": true}], "energy_above_that_mixture_meV_per_atom": 36}, "structure": {"cell": {"a": 3.82, "c": 7.262}, "sites": [["Sc", "2g", 0, 0, 0.2613], ["Ni", "2e", 0, 0.5, 0.5], ["Ni", "2f", 0, 0.5, 0], ["Ni", "2h", 0.5, 0.5, 0.2607], ["C", "1c", 0.5, 0.5, 0]], "relaxed_in": "r²SCAN", "before_relaxation": {"source": "a calculated one, made by putting other elements into a structure from the Materials Project or the Crystallography Open Database and relaxing it with the learned potential PET-OMat", "space_group": "P4/mmm", "cell": {"a": 3.827, "c": 7.418}, "sites": [["Sc", "2g", 0, 0, 0.2634], ["Ni", "2e", 0, 0.5, 0.5], ["Ni", "2f", 0, 0.5, 0], ["Ni", "2h", 0.5, 0.5, 0.2582], ["C", "1c", 0.5, 0.5, 0]]}}, "notes_on_the_results": {"notes": ["Another structure of this formula, one from Alexandria in space group Fm-3m, lies 29 meV per atom below the crystal. That structure has a formation energy of −0.353 eV per atom and 11.7 Å³ per atom, and is listed with 9 atoms in its primitive cell. On its own mesh of k-points, that structure's gap is zero in r²SCAN.", "No lower state came from starting with parallel or opposed spins. The first, coarse run had moments, which died in the relaxation."]}, "run_times": {"relaxation_and_ground_state": ["The learned potential PET-OMat, first guess at the structure, which DFT may not use (9 atoms): 9 s on 4 vCPUs (Intel Xeon).", "r²SCAN single point, 11 runs: from 9 s (9 atoms, 100 k-points, spin-polarised) to 34 s (9 atoms, 294 k-points, spin-polarised, light settings) on 4 vCPUs, summing to 3.2 min.", "r²SCAN single point (18 atoms, 147 k-points, spin-polarised, light settings): 26 s on 16 vCPUs (AMD EPYC).", "r²SCAN relaxation, 2 runs (9 atoms, 384 k-points, spin-polarised, 6 steps): 11 to 12 s each on 16 vCPUs (AMD EPYC).", "r²SCAN single point with band energies (9 atoms, 400 k-points, bands at 205 k-points): 18 s on 4 vCPUs (Intel Xeon).", "Together these used 28 vCPU-minutes."]}}